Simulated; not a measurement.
{"formula": "Ag2CdSiSe2S2", "space_group": "C2", "property": "point defect", "of": {"defect": "N on S's site"}, "method": {"name": "r²SCAN supercell at one k-point, searched from several starting structures in PBEsol, corrected for its size, and set against HSE06's band edges", "program": "VASP 6.6.1, with our DFT code for the band edges and the permittivity, and pydefect 0.10.1 for the correction", "known_error": "Twenty-four acceptors' levels were 0.26 eV from measured ones on average, and mostly too deep; formation energies were 0.5 eV off for Schottky and Frenkel pairs, nearly all in halides, and a like calculation of neutral oxygen vacancies was 0.8 eV off."}, "notes": ["Charges from +1 to −1 were calculated, in a supercell of 48 atoms whose images lie 10.8 Å apart. There, at one mean-value k-point, away from Γ, VASP relaxed nine defect structures with PBEsol, and then, with r²SCAN, the best at each charge that the defect held. A relaxation stops, often at its first step in the second functional, once it is predicted to gain under 4 meV more in the first or 8 meV in the second, and that gain is counted. One that runs out of steps may have up to 50 meV left. The size correction (after Kumagai and Oba) uses a static permittivity of 8.7 to 10.2 by axis.", "N₂ is taken as no richer than at 1000 K and 1 bar, and all else is at 0 K.", "The remaining notes are on the crystal's structure and ground state.", "r²SCAN puts Cu's and Ag's filled d levels too high, so such a compound's gap is typically 0.6 to 1.1 eV too narrow, and can close."], "caution": "Some of these results are doubtful; see the notes after them.", "structure": {"cell": {"a": 13.061, "b": 5.675, "c": 5.685, "beta": 115.06}, "sites": [["Ag", "4c", 0.2498, 0, 0.2875], ["Cd", "2a", 0, 0.5184, 0], ["Si", "2b", 0, 0.0255, 0.5], ["Se", "4c", 0.1207, 0.7959, 0.8344], ["S", "4c", 0.1065, 0.2337, 0.3819]], "relaxed_in": "r²SCAN", "starting_structure": "a calculated one from the Open Quantum Materials Database"}, "values": {"host_band_gap_eV": 1.72, "stable_charges": [0, -1], "transition_levels": [{"charges": "0/-1", "above_valence_band_eV": 0.67, "below_conduction_band_eV": 1.04}], "formation_energy_with_fermi_level_at_valence_band_top_eV": {"+1": 3.54, "0": 2.85, "-1": 3.53}, "formation_energy_with_fermi_level_in_mid_gap_eV": 2.67, "growth_for_these_energies": {"favours_the_defect": "most", "chemical_potentials_from_elements_at_0_K_eV": {"N": -1.03, "S": -0.33}, "in_equilibrium_with": ["the phases into which the crystal would decompose, in its place", "N₂ gas at 1000 K and 1 bar", "solid SiS₂ from the Materials Project", "solid Si₃N₄ from the Materials Project"]}, "unpaired_electrons": {"0": 1, "-1": 0}}, "ground_state": {"method": "r²SCAN", "program": "our DFT code", "energy_above_hull_meV_per_atom": 33, "magnetic_order": "none"}, "notes_on_the_results": {"notes": ["Aligned by the mean electrostatic potential, HSE06's valence-band top lies 0.44 eV below r²SCAN's, and its conduction-band bottom 0.19 eV above r²SCAN's, whose gap is 1.09 eV with the supercell's settings. Unless it is said below, a deep level stays put while those edges move, so its depth changes by that edge's shift.", "At a charge of −1, it has 1 Si at 1.66 Å, 1 Cd at 2.19 Å and 2 Ag at 2.23 Å, where S had 1 Si at 2.14 Å, 2 Ag at 2.52 Å and 1 Cd at 2.59 Å. At a charge of 0, with one unpaired electron and 52% of the atoms' spin on one N and two Ag, it has 1 Si at 1.69 Å, 2 Ag at 2.19 Å and 1 Cd at 2.26 Å, where S had 1 Si at 2.14 Å, 2 Ag at 2.52 Å and 1 Cd at 2.59 Å, and lies 0.3 Å off the site, and one Ag atom has moved 0.8 Å towards the defect's site.", "These energies put the crystal 33 meV per atom above its competing phases of other formulas, so it is taken as level with them, which narrows the chemical potentials' range or fixes them.", "The following capture's numbers are only for information, and aren't settled, since its level may in truth be shallow. At a charge of 0 the defect can capture an electron from the conduction-band bottom, which frees 1.04 eV. The atoms then move, by 7.7 amu^½ Å in mass-weighted distance, and give 0.20 eV to phonons, so the emission peaks at 0.84 eV. Of that relaxation, 0.08 eV is the correction for the cell's size, mostly for the ions' polarisation beyond it. The motion and its forces are only those within the cell. By the forces that set off that motion, the phonons' mean energy is 45 meV, and so the Huang–Rhys factor is 4.5. That makes the band 0.23 eV wide at half its height in the cold, and 0.27 eV at 300 K. The two states' parabolas cross 0.86 eV up, which is the classical barrier to capture without light. Any error in HSE06's gap passes into these energies.", "These further numbers aren't settled. At a charge of 0 the search for a trapped hole found one that is bound by 0.61 eV, but only 21% of it lies on its leading atom. The distortion that traps the hole costs 0.23 eV, so that its light would peak at 0.88 eV.", "At a charge of +1, where it isn't stable, the last carriers may be the band's own, which only so small a cell holds near the defect. The depth of the level (0/−1) is nearly all the valence-band top's move to HSE06's and the size correction, so it may in truth be shallow. Only the nearest neighbours are listed, so longer bonds may be left out."]}, "run_times": {"this_property": ["Our DFT code, r²SCAN single point (8 atoms, 48 k-points): 9 s on 4 vCPUs (Intel Xeon 6975P-C).", "Our DFT code, HSE06 single point with band energies (8 atoms, 75 k-points, bands at 2 k-points): 75 s on 16 vCPUs (AMD EPYC).", "Our DFT code, r²SCAN single point with band energies (8 atoms, 5×5×5 k-mesh, bands at 4 k-points): 21 s on 4 vCPUs (AMD EPYC).", "Our DFT code, r²SCAN DFPT Γ-point phonons, permittivity and Born charges with their ground state (8 atoms, 128 k-points, further k-points of its own for the field's response): 4.7 min on 16 vCPUs (Intel Xeon).", "pydefect, finite-size charge corrections, 16 runs: 2 to 3 s each on 4 vCPUs (AMD EPYC), summing to 41 s.", "Its runs, timed or not, include those on the perfect crystal, and any on an element, but not those behind its hull of competing phases."]}}